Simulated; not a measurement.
{"formula": "Sc3CuGa3Ge2", "space_group": "P-62m", "property": "plasma frequency and Fermi velocity", "method": {"name": "r²SCAN", "program": "The DFT code and BoltzTraP2 26.3.1", "known_error": "In our tests on 28 metals, its plasma frequencies missed the measured ones by 13% in the median and were mostly too high, most of all in the magnets Fe and FeSn, at 1.7 and 2.6 times the measured."}, "notes": ["BoltzTraP2 interpolated the bands from 126 irreducible k-points. The sums over the Fermi surface are at 300 K, without spin–orbit coupling. The plasma frequency is Drude's, unscreened. All electrons are taken to have one mean free path λ, which isn't calculated. Correlations that make electrons heavier are left out."], "values": {"plasma_frequency_eV": 3.67, "rms_fermi_velocity_1e5_m_per_s": 4.82, "resistivity_times_mean_free_path_1e-16_ohm_m2": 18.1, "lowest_plasma_frequency_eV": 3.3, "highest_plasma_frequency_eV": 3.84, "resistivity_times_mean_free_path_along_best_axis_1e-16_ohm_m2": 16.5, "resistivity_times_mean_free_path_along_worst_axis_1e-16_ohm_m2": 22.7}, "structure": {"cell": {"a": 6.735, "c": 3.929}, "sites": [["Sc", "3f", 0.4005, 0, 0], ["Cu", "1a", 0, 0, 0], ["Ga", "3g", 0.7611, 0, 0.5], ["Ge", "2d", "1/3", "2/3", 0.5]], "relaxed_in": "r²SCAN", "starting_structure": "a calculated one from the Alexandria database"}, "ground_state": {"method": "r²SCAN", "program": "dft", "energy_above_hull_meV_per_atom": 27, "magnetic_order": "none"}, "notes_on_the_results": {"notes": ["The plasma frequency is 3.84 eV in the ab plane and 3.30 along c, with a root mean square of 3.67. On their own k-mesh, these sums have 0.38 states per eV and atom at the Fermi level.", "The resistivity times λ is 16.5 × 10⁻¹⁶ Ω m² in the ab plane and 22.7 along c, with a harmonic mean of 18.1."]}, "run_times": {"this_property": ["r²SCAN single point with band energies, 2 runs (9 atoms, 360 k-points): 19 s (bands at 56 k-points) and 27 s (bands at 126 k-points) on 4 vCPUs (AMD EPYC).", "r²SCAN single point with band energies (9 atoms, 360 k-points, bands at 320 k-points): 20 s on 16 vCPUs (AMD EPYC).", "BoltzTraP2, band interpolation and Boltzmann transport, 2 runs (9 atoms, 4 bands): 5 s (56 irreducible k-points) and 5 s (126 irreducible k-points) on 4 vCPUs (AMD EPYC).", "Together these used 9.1 vCPU-minutes."]}}